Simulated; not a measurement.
{"formula": "PdSbAs2", "space_group": "C2/m", "property": "Mössbauer parameters", "of": {"nucleus": "121Sb"}, "method": {"name": "r²SCAN", "program": "dft", "known_error": "In our tests its isomer shifts missed 16 measured ones by 0.5 mm/s on average, and its quadrupole couplings missed 83 measured ones of various elements, three of them Sb's, by 10% in the median."}, "notes": ["The parameters are for atoms at rest. Velocities are for the γ ray of 37.13 keV. The coupling is eQVzz, for the ground level's tabulated quadrupole moment Q of −543 mb (Stone, IAEA, INDC(NDS)-0833, 2021).", "The isomer shift is against InSb, from the density at the nucleus by a straight line that is fitted to the measured shifts of 16 sites. In our tests that line put InSb itself at +0.47 mm/s, and not at zero. How well it ranks similar crystals hasn't been tested.", "Spin–orbit coupling is left out, which can move the gradients at and beside Sb. In our tests it moved some heavy elements' by next to nothing, and Bi's in Bi₂Se₃ by over half.", "Where the asymmetry is near 1, the signs and Vzz's axis say little."], "structure": {"cell": {"a": 11.448, "b": 3.627, "c": 4.266, "beta": 109.23}, "sites": [["Pd", "2a", 0, 0, 0], ["Sb", "2d", 0, 0.5, 0.5], ["As", "4i", 0.232, 0, 0.1727]], "relaxed_in": "r²SCAN", "starting_structure": "a calculated one from the Alexandria database"}, "values": {"sites": {"Sb": {"isomer_shift_mm_per_s": -2.55, "quadrupole_coupling_mm_per_s": -8.59, "Vzz_1e21_V_per_m2": 19.6, "asymmetry": 0.89, "Vzz_axis": "towards a neighbouring As"}}}, "ground_state": {"method": "r²SCAN", "program": "dft", "energy_above_hull_meV_per_atom": 92, "magnetic_order": "none"}, "notes_on_the_results": {"notes": ["By Löwdin's projections, Sb's valence shell holds 1.77 s and 3.07 p electrons, of which the p orbital along the axis of Vzz holds 0.85 electrons, and the two across it 1.11 each on average. These counts move charge from anions to cations, so they compare only between sites with like neighbours, and to about 0.03 electron. In our tests such counts followed large changes of a gradient, but not always those of about 10%. In a few test crystals an s electron was worth about −19 mm/s of shift, and a p electron +1."]}, "run_times": {"this_property": ["r²SCAN single point with electric field gradients, 2 runs (4 atoms): 22 s (5,184 k-points) and 37 s (13,000 k-points) on 16 vCPUs.", "r²SCAN single point (4 atoms, 2,560 k-points): 13 s on 16 vCPUs (AMD EPYC).", "Together these used 19 vCPU-minutes."]}}